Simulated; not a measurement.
{"formula": "Ag2MgSnTe4", "space_group": "I-4", "property": "Seebeck coefficient against doping and temperature", "of": {"carriers": "holes"}, "method": {"name": "Boltzmann equation at a constant relaxation time, on r²SCAN's bands with spin–orbit coupling and without rVV10", "program": "The DFT code and BoltzTraP2 26.3.1", "known_error": "In our tests on 18 doped crystals with gaps under 1 eV in r²SCAN, it missed 76 measured coefficients by 24 μV/K in the median, and nine in ten by under 100."}, "notes": ["BoltzTraP2 interpolated the bands from 197 k-points that symmetry leaves distinct, and misses further points near the edges by about 1 meV.", "The undoped values hang on the gap, and the coefficient above all on the assumption that electrons and holes have the same relaxation time. At 300 K they hold only for a perfect crystal, since a real one's defects can outnumber so few carriers. At 300 K the coefficient can be tens of μV/K off, since the sums count no state over 18 kT from the Fermi level.", "Each mass is that of one parabolic band with as many holes and the same conductivity or Seebeck coefficient. Those are of the holes alone, and count the undoped crystal's own among them.", "The values without an axis are for grains of all orientations side by side.", "While one sign of carrier conducts, the coefficient depends on how the relaxation time changes with energy, and not on its length. The second set of values has scattering in proportion to the density of states, which in doped crystals missed measurements by more, nearly always falling short, and sometimes had the wrong sign.", "The highest power factor is sought among the dopings of 10¹⁷ to 10²¹ per cm³ that give the coefficient the carriers' own sign, and leave the Fermi level within 0.5 eV of the gap.", "Doping only moves the Fermi level in the static crystal's bands, which is crude at 10²¹ per cm³. Phonon drag and polarons are left out, and whether the crystal can be so doped or so heated isn't calculated.", "The remaining notes are on the crystal's structure and ground state.", "r²SCAN+rVV10 puts Cu's and Ag's filled d levels too high, so such a compound's gap is typically 0.6 to 1.1 eV too narrow, and can close.", "With spin–orbit coupling a gap in r²SCAN+rVV10 is usually too narrow, so it needn't be nearer the real one than the gap without."], "caution": "Some of these results are doubtful; see the notes after them.", "structure": {"cell": {"a": 6.453, "c": 12.691}, "sites": [["Ag", "2a", 0, 0, 0], ["Ag", "2c", 0, 0.5, 0.25], ["Mg", "2b", 0, 0, 0.5], ["Sn", "2d", 0, 0.5, 0.75], ["Te", "8g", 0.2481, 0.2499, 0.8759]], "relaxed_in": "r²SCAN+rVV10", "starting_structure": "a calculated one from the Alexandria database"}, "values": {"net_doping_per_cm3": [1e+18, 1e+19, 1e+20, 1e+21], "seebeck_coefficient_microvolt_per_K": {"300 K": [442, 259, 113, 38], "600 K": [494, 371, 193, 74], "900 K": [-16, 354, 250, 105]}, "seebeck_coefficient_with_scattering_by_density_of_states_microvolt_per_K": {"300 K": [320, 151, 60, 5], "600 K": [174, 267, 115, 15], "900 K": [-222, 107, 158, 30]}, "seebeck_coefficient_by_axis_microvolt_per_K": {"a": {"300 K": [459, 270, 114, 37], "600 K": [492, 374, 192, 72], "900 K": [-50, 345, 249, 101]}, "c": {"300 K": [416, 239, 113, 39], "600 K": [497, 365, 193, 78], "900 K": [60, 373, 253, 112]}}, "conductivity_over_relaxation_time_1e18_per_ohm_m_s": {"300 K": [0.052, 0.5, 4.5, 33], "600 K": [0.048, 0.44, 4.1, 31], "900 K": [0.24, 0.44, 3.7, 29]}, "conductivity_over_relaxation_time_by_axis_1e18_per_ohm_m_s": {"a": {"300 K": [0.047, 0.47, 4.5, 32], "600 K": [0.047, 0.43, 4.1, 31], "900 K": [0.25, 0.44, 3.7, 28]}, "c": {"300 K": [0.062, 0.56, 4.5, 34], "600 K": [0.05, 0.46, 4.2, 33], "900 K": [0.22, 0.45, 3.9, 31]}}, "undoped_seebeck_coefficient_microvolt_per_K": {"300 K": -509, "600 K": -216, "900 K": -109}, "undoped_seebeck_coefficient_with_scattering_by_density_of_states_microvolt_per_K": {"300 K": -808, "600 K": -389, "900 K": -243}, "undoped_seebeck_coefficient_by_axis_microvolt_per_K": {"a": {"300 K": -550, "600 K": -240, "900 K": -141}, "c": {"300 K": -434, "600 K": -164, "900 K": -32}}, "undoped_conductivity_over_relaxation_time_1e18_per_ohm_m_s": {"300 K": 5.2e-05, "600 K": 0.023, "900 K": 0.25}, "undoped_conductivity_over_relaxation_time_by_axis_1e18_per_ohm_m_s": {"a": {"300 K": 5.1e-05, "600 K": 0.024, "900 K": 0.26}, "c": {"300 K": 5.4e-05, "600 K": 0.022, "900 K": 0.22}}, "undoped_carriers_of_each_sign_per_cm3": {"300 K": 220000000000000.0, "600 K": 1.6e+17, "900 K": 2.3e+18}, "fermi_level_below_the_valence_band_top_eV": {"300 K": [-0.06, 0.01, 0.1, 0.34], "600 K": [-0.19, -0.07, 0.07, 0.32], "900 K": [-0.27, -0.17, 0.02, 0.3]}, "conductivity_mass_in_electron_masses": {"300 K": [0.54, 0.57, 0.63, 0.86], "600 K": [0.64, 0.64, 0.68, 0.9], "900 K": [0.72, 0.73, 0.76, 0.97]}, "seebeck_mass_in_electron_masses": {"300 K": [0.67, 0.73, 0.9, 1.3], "600 K": [0.89, 0.9, 0.97, 1.3], "900 K": [1.0, 1.0, 1.1, 1.3]}, "highest_power_factor_over_relaxation_time_1e10_W_per_m_K2_s": {"300 K": 5.7, "600 K": 18, "900 K": 33}, "doping_at_that_power_factor_per_cm3": {"300 K": 1e+20, "600 K": 4e+20, "900 K": 6e+20}, "seebeck_coefficient_at_that_power_factor_microvolt_per_K": {"300 K": 111, "600 K": 108, "900 K": 129}, "gap_of_these_bands_eV": 0.5}, "ground_state": {"method": "r²SCAN+rVV10", "program": "dft", "energy_above_hull_meV_per_atom": 35, "magnetic_order": "none"}, "notes_on_the_results": {"notes": ["The undoped crystal's own electrons and holes change the coefficient by 10 μV/K or more up to 10¹⁸ per cm³ at 600 K and up to 10¹⁹ at 900 K, and the second set's often at heavier doping and lower temperature too. Those values, of which some even have their sign reversed, hang on the gap, and on giving electrons and holes the same relaxation time. r²SCAN usually makes a gap too narrow. HSE06 gives these bands a gap of 0.89 eV.", "The bands have a gap of 0.50 eV, against a gap of 0.67 eV without spin–orbit coupling.", "Within 0.3 eV of their top, the valence bands have maxima at Γ (one valley) and at Γ (one valley, 0.06 eV lower)."]}, "run_times": {"this_property": ["r²SCAN single point, 2 runs (8 atoms): 8 s (32 k-points) and 17 s (128 k-points) on 4 vCPUs (AMD EPYC).", "r²SCAN single point with band energies, 2 runs (8 atoms, 5×5×5 k-mesh): 13 s (bands at 3 k-points) and 34 s (bands at 80 k-points) on 4 vCPUs (AMD EPYC).", "r²SCAN+SOC single point with band energies, 4 runs (8 atoms, 75 k-points): from 19 s (bands at 23 k-points) to 45 s (bands at 100 k-points) on 16 vCPUs (AMD EPYC), summing to 2.1 min.", "BoltzTraP2, band interpolation and Boltzmann transport (8 atoms, 10 bands, 197 irreducible k-points): 8 s on 4 vCPUs (AMD EPYC).", "BoltzTraP2, band interpolation and search for valleys (8 atoms, 10 bands, 197 irreducible k-points): 7 s on 4 vCPUs (AMD EPYC).", "Together these used 39 vCPU-minutes."]}}